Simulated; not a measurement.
{"reaction": "MnCp(CO)2(NH3) → MnCp(CO)(NH3) + CO", "what": "Loss of CO from amminedicarbonyl(cyclopentadienyl)manganese as a neutral molecule, in the gas", "ligands": {"Cp": "cyclopentadienyl", "CO": "carbonyl", "NH3": "ammine"}, "about": "Each species is calculated as one uncharged molecule in vacuum, in its lowest form found, whatever its form in a real solid, liquid or vapour. Molecules are chosen to fill series, and some have never been made.", "series": ["Loss of CO from MnCp(CO)2Z (Z neutral) as a neutral molecule, in the gas"], "method": {"program": "The DFT code, in Gaussian basis sets, with all electrons and scalar relativity (X2C).", "structures": "Shapes, conformers and spins were searched with the learned potential OrbMol-v2. The lowest few of each spin were then relaxed in PBE0-D3(BJ), which also gave the harmonic vibrations. That used x2c-TZVPPall on C and H, and the energies' basis on other atoms.", "energies": "Single points on those structures, each with a search for lower electronic states, in x2c-TZVPPall (quadruple zeta from K on) with added diffuse functions, and with no counterpoise correction. Open shells are unrestricted, and so is a singlet where that lowers it. Each species has the spin that is lowest in ωB97M-V, which is the main method. ωB97M(2) is a double hybrid. Its second-order term can fail badly for a partly filled d shell, above all in the first row.", "CCSD(T)": "On restricted Hartree–Fock orbitals, in x2c-TZVPPall, plus MP2's change on going to x2c-QZVPPall with added diffuse functions. Hf to Hg instead have cc-pwCVTZ-PP and cc-pwCVQZ-PP, with core potentials. The valence is correlated, with any shells just under it, and the rest is frozen. It isn't extrapolated to a complete basis.", "thermal_terms": "An ideal gas at 1 bar, of rigid rotors with PBE0-D3(BJ)'s unscaled harmonic vibrations. The entropy of modes under about 100 cm⁻¹ is damped by Grimme's formula. Only one conformer counts, so entropies and free energies of floppy molecules are rough. All the methods share these terms, and the spin–orbit shift.", "charges_and_bond_orders": "Intrinsic charges and spin populations come from the DFT code's own form of intrinsic atomic orbitals, and bond orders are Wiberg–Mayer indices in similar orbitals.", "spin_orbit_coupling": "Only degenerate radicals' first-order lowering is counted, from their PBE0 orbitals, or for a free atom from the DFT code's built-in PBE atom."}, "check_against_measurements": "On 25 measured binding enthalpies of neutral ligands (mostly CO on transition metals, and amines and ethers on group 13), ωB97M-V is off by a mean of 13 kJ/mol (12%), and misses the marks that were set beforehand. Its changes between like molecules are 52% off, and 23 of the 27 clear ones have the right sign. The other methods' mean errors are PBE0-D3(BJ) 14% (a miss), r²SCAN-D4 17% (a miss), ωB97M(2) 27% (a miss), CCSD(T) 9.9% on 18. CCSD(T)'s leaves out 2 cases with a free Cu atom or opposed spins, withheld by a rule made after this check showed that such values can be far off.", "check_of_the_search": "Of 139 random reactions that were searched again, with 2.5 times the effort and other random starts, 0 of 263 species and 2 of 32 saddles came out over 4 kJ/mol lower. The largest fall in a barrier was 41 kJ/mol (13%). The reaction enthalpies moved by a mean of 0.1 kJ/mol (0.04%). That leaves out 1 whose repeat hadn't ended.", "doubts": ["Some of these results are doubtful; see the notes after them."], "products_less_reactants": {"enthalpy_at_298_K_kJ_per_mol": {"ωB97M-V": 137.4, "PBE0-D3(BJ)": 156.2, "r²SCAN-D4": 203.9, "ωB97M(2)": 262.1, "CCSD(T)": 180.0}, "agreement": "The 5 values agree on its sign. They span 125 kJ/mol, or 91% of ωB97M-V's.", "its_parts_kJ_per_mol": {"ωB97M-V electronic energy": 148.3, "spin–orbit shift": 0.0, "PBE0-D3(BJ) zero-point energy": -16.2, "heating to 298 K": 5.3}, "PBE0-D3(BJ)_entropy_at_298_K_J_per_mol_K": 184, "ωB97M-V_Gibbs_energy_at_1_bar_kJ_per_mol": {"298 K": 83, "500 K": 45, "700 K": 9}, "D3(BJ)_dispersion's_part_of_PBE0's_value_kJ_per_mol": 12.6}, "the_broken_bond_in_PBE0-D3(BJ)": {"ligand": "CO", "distances_Å": {"Mn–C": 1.762}, "bond_order": 1.13, "relaxed_force_constant_N_per_m": 339, "ligand's_intrinsic_charge_e": -0.2, "ligand's_Bader_charge_e": -0.35, "electronic_energy_to_part_the_unrelaxed_fragments_kJ_per_mol": 211, "their_relaxation_afterwards_kJ_per_mol": {"the rest": -38, "the ligand": -5}}, "ceilings_on_the_rate": {"method": "A rough ceiling, as no path was searched: the equilibrium constant, times the rate at which the two products would rejoin if every collision of hard spheres 5 Å across did so, and at most kT/h. A barrier to rejoining, a change of spin or the need to line up makes the real rate lower, perhaps by powers of ten. It's the forward rate alone, in the high-pressure limit, so a small molecule at a reactor's pressure can be far slower, and a surface far faster. The rates aren't checked against measurements, and an error of 10 kJ/mol changes one 8-fold at 300 °C. The methods share their entropies, whose error can be tenfold too, and isn't in the spread.", "200 °C": {"log10_of_the_rate_per_s": {"ωB97M-V": 4.3, "PBE0-D3(BJ)": 2.3, "r²SCAN-D4": -3.0, "ωB97M(2)": -9.4, "CCSD(T)": -0.4}, "spread_across_methods_in_powers_of_ten": 13.8, "in_ωB97M-V": {"set_by": "the products' parting", "ΔH_kJ_per_mol": 137, "log10_of_the_prefactor_of_exp(−ΔH/RT)_per_s": 19.5}}, "300 °C": {"log10_of_the_rate_per_s": {"ωB97M-V": 6.9, "PBE0-D3(BJ)": 5.2, "r²SCAN-D4": 0.9, "ωB97M(2)": -4.4, "CCSD(T)": 3.1}, "spread_across_methods_in_powers_of_ten": 11.4, "in_ωB97M-V": {"set_by": "the products' parting", "ΔH_kJ_per_mol": 137, "log10_of_the_prefactor_of_exp(−ΔH/RT)_per_s": 19.4}}, "400 °C": {"log10_of_the_rate_per_s": {"ωB97M-V": 8.8, "PBE0-D3(BJ)": 7.3, "r²SCAN-D4": 3.6, "ωB97M(2)": -0.9, "CCSD(T)": 5.5}, "spread_across_methods_in_powers_of_ten": 9.7, "in_ωB97M-V": {"set_by": "the products' parting", "ΔH_kJ_per_mol": 136, "log10_of_the_prefactor_of_exp(−ΔH/RT)_per_s": 19.3}}}, "species": [{"species": "MnCp(CO)2(NH3)", "name": "amminedicarbonyl(cyclopentadienyl)manganese", "formula": "C7H8MnNO2", "spin": "singlet", "spins_tried": ["singlet", "triplet", "quintet"], "starts_relaxed": {"by the learned potential": 58, "by DFT, until clearly higher": 3}, "in_PBE0-D3(BJ)": {"bonds_to_the_centre": [{"ligand": "Cp", "count": 1, "binds": "by 5 of its 5 possible donor atoms", "distances_Å": {"Mn–C": [2.103, 2.103, 2.147, 2.148, 2.161]}, "sum_of_those_bonds'_orders": 1.3, "ligand's_intrinsic_charge_e": -0.41}, {"ligand": "CO", "count": 2, "distances_Å": {"Mn–C": 1.762}, "bond_order": 1.13, "relaxed_force_constant_N_per_m": 339, "ligand's_intrinsic_charge_e": -0.2}, {"ligand": "NH3", "count": 1, "distances_Å": {"Mn–N": 2.073}, "bond_order": 0.38, "relaxed_force_constant_N_per_m": 136, "ligand's_intrinsic_charge_e": 0.22}], "angles_degrees": {"C–Mn–C": [92], "C–Mn–Cp": [123], "C–Mn–N": [94], "Cp–Mn–N": [122]}, "centre's_charge_e": {"intrinsic": 0.6, "Bader": 0.97}, "dipole_moment_D": 5.07, "highest_filled_level_eV": -5.55, "orbital_gap_eV": 4.66, "zero_point_energy_kJ_per_mol": 374.0, "entropy_at_298_K_J_per_mol_K": 430, "strongest_harmonic_infrared_bands_[cm⁻¹,km/mol]": [[603, 45], [694, 54], [1227, 123], [1993, 1171], [2050, 974]], "atoms_Å": "Mn 0.000 0.000 0.000; C 0.443 2.073 0.346; C 0.627 1.365 1.554; C -0.589 0.751 1.924; C -1.550 1.081 0.923; C -0.918 1.891 -0.044; H 1.183 2.660 -0.173; H 1.559 1.284 2.096; H -0.766 0.161 2.809; H -2.584 0.775 0.913; H -1.386 2.311 -0.921; C -0.987 -1.459 -0.003; O -1.699 -2.367 0.005; C 0.123 -0.001 -1.757; O 0.144 0.055 -2.910; N 1.783 -1.020 0.279; H 1.874 -1.365 1.226; H 2.584 -0.431 0.088; H 1.850 -1.821 -0.336"}}, {"species": "MnCp(CO)(NH3)", "name": "ammine(carbonyl)(cyclopentadienyl)manganese", "formula": "C6H8MnNO", "spin": "triplet", "⟨S²⟩_in_ωB97M-V": 2.07, "spins_tried": ["singlet", "triplet", "quintet"], "electronic_energies_of_other_low_spins_over_this_one_kJ_per_mol": {"quintet": {"ωB97M-V": 11.1, "PBE0-D3(BJ)": 8.0, "r²SCAN-D4": 47.2, "ωB97M(2)": 112.8}, "broken-symmetry singlet (a mixture of spins, with ⟨S²⟩ = 0.86 in ωB97M-V)": {"ωB97M-V": 33.9, "PBE0-D3(BJ)": 33.8, "r²SCAN-D4": 16.4, "ωB97M(2)": 13.1}}, "starts_relaxed": {"by the learned potential": 78, "by DFT, until clearly higher": 6}, "in_PBE0-D3(BJ)": {"bonds_to_the_centre": [{"ligand": "Cp", "count": 1, "binds": "by 5 of its 5 possible donor atoms", "distances_Å": {"Mn–C": [2.16, 2.16, 2.207, 2.214, 2.216]}, "sum_of_those_bonds'_orders": 1.03, "ligand's_intrinsic_charge_e": -0.59}, {"ligand": "CO", "count": 1, "distances_Å": {"Mn–C": 1.758}, "bond_order": 1.32, "relaxed_force_constant_N_per_m": 351, "ligand's_intrinsic_charge_e": -0.36}, {"ligand": "NH3", "count": 1, "distances_Å": {"Mn–N": 2.072}, "bond_order": 0.37, "relaxed_force_constant_N_per_m": 130, "ligand's_intrinsic_charge_e": 0.19}], "angles_degrees": {"C–Mn–Cp": [129], "C–Mn–N": [98], "Cp–Mn–N": [133]}, "centre's_charge_e": {"intrinsic": 0.77, "Bader": 0.95}, "centre's_intrinsic_spin_population": 2.27, "dipole_moment_D": 5.74, "highest_filled_level_eV": -4.49, "orbital_gap_eV": 3.54, "zero_point_energy_kJ_per_mol": 344.4, "entropy_at_298_K_J_per_mol_K": 416, "strongest_harmonic_infrared_bands_[cm⁻¹,km/mol]": [[803, 80], [1216, 148], [1657, 44], [1961, 1365], [3605, 61]], "atoms_Å": "Mn 0.000 0.000 0.000; C -1.513 -1.476 0.447; C -0.263 -2.133 0.214; C 0.633 -1.724 1.225; C -0.041 -0.801 2.064; C -1.373 -0.677 1.602; H -2.409 -1.604 -0.139; H -0.062 -2.839 -0.576; H 1.660 -2.040 1.329; H 0.374 -0.318 2.937; H -2.139 -0.051 2.037; C -0.289 0.176 -1.725; O -0.523 0.214 -2.864; N 1.059 1.754 0.308; H 0.488 2.546 0.038; H 1.377 1.912 1.257; H 1.871 1.769 -0.298"}}, {"species": "CO", "name": "carbon monoxide", "formula": "CO", "smiles": "[C-]#[O+]", "spin": "singlet"}], "notes_on_the_results": {"doubts": ["ωB97M-V's reaction energy is 43 kJ/mol below CCSD(T)'s 191 (both electronic), so the main value is unsure.", "The reaction energy by ωB97M(2) lies 58 kJ/mol outside the range of ωB97M-V, PBE0-D3(BJ) and r²SCAN-D4. Either side may be wrong, as where one determinant describes a species badly.", "In ωB97M-V the quintet of MnCp(CO)(NH3) is only 11 kJ/mol higher, which is too little to be sure of its spin.", "CCSD(T) is unsure for MnCp(CO)2(NH3), whose T1 diagnostic is 0.040."]}, "run_times": ["search over shapes, conformers and spins, with the learned potential OrbMol-v2, 3 runs (2 to 19 atoms): 11 to 132 s each on 4 vCPUs (Intel Xeon).", "PBE0-D3(BJ) relaxations and vibrations, in the DFT code, 2 runs (17 to 19 atoms): 1,043 to 2,783 s each on 8 vCPUs (AMD EPYC).", "single points in four functionals, with PBE0's charges and bond orders, in the DFT code, 4 runs (17 to 19 atoms): 463 to 1,723 s each on 8 vCPUs (AMD EPYC, Intel Xeon).", "PBE0-D3(BJ) relaxations and vibrations, in the DFT code (2 atoms): 6 s on 4 vCPUs (AMD EPYC).", "single points in four functionals, with PBE0's charges and bond orders, in the DFT code (2 atoms): 9 s on 4 vCPUs (AMD EPYC).", "CCSD(T) in a triple-zeta basis, and MP2 in a quadruple-zeta one, in the DFT code (19 atoms): 1,084 s on 32 vCPUs (AMD EPYC).", "CCSD(T) in a triple-zeta basis, and MP2 in a quadruple-zeta one, in the DFT code (17 atoms): 116 s on one H200.", "CCSD(T) in a triple-zeta basis, and MP2 in a quadruple-zeta one, in the DFT code (2 atoms): 3 s on 4 vCPUs (AMD EPYC).", "PBE0-D3(BJ) single points of the two unrelaxed fragments, in the DFT code (17 atoms): 21 s on 8 vCPUs (AMD EPYC)."]}